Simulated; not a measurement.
{"formula": "La6Sn2BiTe3", "space_group": "C2/m", "property": "relaxed structure and formation energy", "method": {"name": "r²SCAN+rVV10", "program": "dft"}, "notes": ["A learned potential took the relaxation's first steps, and DFT finished it. No distortion of lower symmetry was looked for, except any that an order of spins or orbitals brings, so the crystal may be unstable against one.", "The values with spin–orbit coupling rest on a further run, with no atom moved. All the others leave it out.", "The hull is built from a list of measured and predicted phases of these elements, in the same method. Most of those were relaxed by a learned potential and then loosely by DFT, which in a few left the potential's cell as it was.", "Without spin–orbit coupling, which lowers free atoms of Tl, Pb, Bi and Po, the cohesive energy is too high.", "The states at the Fermi level are averaged over about 0.1 eV.", "A label such as La1 counts that element's sites, in the structure's order.", "Our list of phases has no other structure of this formula, so none was compared."], "structure": {"cell": {"a": 20.15, "b": 4.635, "c": 9.244, "beta": 102.98}, "sites": [["La", "4i", 0.1668, 0, 0.0923], ["La", "4i", 0.1694, 0, 0.5772], ["La", "4i", 0.4962, 0, 0.7501], ["Sn", "4i", 0.3337, 0, 0.6675], ["Bi", "2a", 0, 0, 0], ["Te", "2c", 0, 0, 0.5], ["Te", "4i", 0.3349, 0, 0.1664]], "relaxed_in": "r²SCAN+rVV10", "before_relaxation": {"source": "a calculated one from the Alexandria database", "space_group": "C2/m", "cell": {"a": 20.18, "b": 4.648, "c": 9.265, "beta": 102.82}, "sites": [["La", "4i", 0.1669, 0, 0.0911], ["La", "4i", 0.169, 0, 0.5775], ["La", "4i", 0.4966, 0, 0.7493], ["Sn", "4i", 0.3335, 0, 0.6677], ["Bi", "2a", 0, 0, 0], ["Te", "2c", 0, 0, 0.5], ["Te", "4i", 0.3347, 0, 0.1668]]}}, "values": {"formation_energy_eV_per_atom": -1.494, "energy_above_hull_meV_per_atom": 7, "cohesive_energy_eV_per_atom": 5.03, "band_gap_eV": 0.0, "states_at_fermi_level_per_eV_per_atom": 0.25, "unenhanced_sommerfeld_coefficient_mJ_per_K2_per_mol_of_atoms": 0.58, "density_g_per_cm3": 6.56, "volume_Å3_per_atom": 35.06, "magnetic_order": "none", "formation_energy_with_spin_orbit_eV_per_atom": -1.492, "band_gap_with_spin_orbit_eV": 0.0, "states_at_fermi_level_with_spin_orbit_per_eV_per_atom": 0.25, "dimensions_of_bonding": 3, "is_polar": false, "nearest_neighbours_Å": {"La–Sn": 3.19, "La–Bi": 3.26, "La–Te": 3.29}, "neighbours": {"La1": "2 Sn at 3.21 Å, 1 Bi at 3.28 Å and 3 Te (1 at 3.30 and 2 at 3.33 Å)", "La2": "3 Sn at 3.23 Å and 3 Te at 3.33 Å", "La3": "1 Sn at 3.19 Å, 2 Bi at 3.26 Å and 3 Te (2 at 3.29 and 1 at 3.32 Å)", "Sn": "6 La (1 at 3.19, 2 at 3.21 and 3 at 3.23 Å) [octahedron]", "Bi": "6 La (4 at 3.26 and 2 at 3.28 Å) [octahedron]", "Te1 and Te2": "6 La at 3.29 to 3.33 Å [TeLa₆ octahedron]"}, "lowest_mixture_of_other_formulas": [{"formula": "La3SnTe2", "space_group": "C2/c", "share_of_atoms": 0.7, "formation_energy_eV_per_atom": -1.605, "structure_is_from": "Alexandria"}, {"formula": "La6Bi5Te", "space_group": "C2/m", "share_of_atoms": 0.2, "formation_energy_eV_per_atom": -1.417, "structure_is_from": "Alexandria"}, {"formula": "LaSn", "space_group": "Cmcm", "share_of_atoms": 0.1, "formation_energy_eV_per_atom": -0.943, "structure_is_from": "the Materials Project"}], "energy_above_that_mixture_meV_per_atom": 7}, "notes_on_the_results": {"notes": ["Through its 3 Te, each La shares edges with 3 La, and corners with 9 La (La–Te–La 88 to 180°). That count leaves out Sn and Bi.", "The formation energy is relative to double hcp La, grey Sn, rhombohedral Bi and trigonal Te.", "No lower state came from starting with parallel spins."], "on_the_method": {"known_error": "On compounds with a large volume per atom in our tests, it missed measured formation enthalpies by 0.06 eV per atom and volumes by 1.7% on average. Its competing phases and elements may have used any of our builds. Put on one zero, their energies agreed within 0.13 meV per atom in nine of ten, but about one magnetic run in fifty ended in another state."}}, "run_times": {"relaxation_and_ground_state": ["The learned potential PET-MAD, first guess at the structure, which DFT may not use (12 atoms): 10 s on 4 vCPUs (Intel Xeon).", "r²SCAN+rVV10 single point (12 atoms, 24 k-points, spin-polarised): 22 s on 4 vCPUs (AMD EPYC).", "r²SCAN+rVV10 single point, 3 runs (12 atoms, 96 k-points, light settings): from 8 s to 16 s (spin-polarised) on 16 vCPUs (AMD EPYC), summing to 39 s.", "r²SCAN+rVV10 relaxation, 2 runs (12 atoms): 17 s (96 k-points, 6 steps) and 34 s (240 k-points, 4 steps) on 16 vCPUs (AMD EPYC).", "r²SCAN+rVV10 single point with band energies (12 atoms, 120 k-points, bands at 182 k-points): 37 s on 16 vCPUs (AMD EPYC).", "r²SCAN+rVV10 single point with density of states (12 atoms, 64 k-points, 512-point k-mesh for the density of states): 21 s on 16 vCPUs (AMD EPYC).", "r²SCAN+rVV10+SOC single point with density of states (12 atoms, 64 k-points, 512-point k-mesh for the density of states): 91 s on 16 vCPUs (AMD EPYC).", "Together these used 66 vCPU-minutes."]}}